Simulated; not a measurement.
{"formula": "Ba3Pd2Ag3", "space_group": "Cmcm", "property": "orbital make-up of the electronic states", "method": {"name": "r²SCAN, with Löwdin's projections of the states", "program": "our DFT code", "known_error": "In our tests on 61 crystals, our DFT code and VASP agreed within 0.05 eV on a centre and 1 point on a share nine times in ten, but another choice of orbitals often changes a share by 10 to 60% of itself, and typically moves a centre by 0.1 eV, or by 0.3 for an early metal's d and 0.7 for a metal's p."}, "notes": ["Our DFT code projects the states on free atoms' orbitals, made orthogonal by Löwdin's method, and our own script averages over energy, so counts and shares are approximate.", "A shell's centre is the mean energy of the middle 80% of its filled states, over all its element's atoms, and its marks are the means around their 10% and 90% points. Its count includes its share of the bonds, so a formally empty shell has one too.", "Energies are from the Fermi level, and states are counted down to −12 eV, or −17 for Ba 5p. A shell may have gaps between its marks, so its centre is a mean and needn't be a level. Weight in a distant band can pull a mark far out, and the centre too.", "Densities of states are of both spins, and are converged to about 5%, except beside narrow peaks and in dips. Those at the Fermi level are averaged over about 0.1 eV, so beside a steep edge they take in its tail.", "The empty d shell of Ba is projected on for the shares, and not for the counts.", "The d shell of Ba is wide enough to take in part of the neighbours' states, so its weight at the Fermi level can be too high.", "These states are calculated without spin–orbit coupling, which would split Ba 5p."], "caution": "Some of these results are doubtful; see the notes after them.", "structure": {"cell": {"a": 4.617, "b": 11.976, "c": 17.292}, "sites": [["Ba", "4c", 0, 0.0923, 0.25], ["Ba", "8f", 0, 0.3656, 0.0872], ["Pd", "8f", 0, 0.3356, 0.6194], ["Ag", "4c", 0, 0.8, 0.25], ["Ag", "8f", 0, 0.0819, 0.0558]], "relaxed_in": "r²SCAN", "starting_structure": "a calculated one from the Alexandria database"}, "values": {"filled_shells": {"Ba 5p": {"electrons_per_atom": 6.0, "centre_eV": -13.97, "lower_mark_eV": -14.1, "upper_mark_eV": -13.8}, "Pd 4d": {"electrons_per_atom": 9.7, "centre_eV": -2.29, "lower_mark_eV": -3.5, "upper_mark_eV": -1.8}, "Ag 4d": {"electrons_per_atom": 9.9, "centre_eV": -4.81, "lower_mark_eV": -5.3, "upper_mark_eV": -4.0}}, "states_at_the_fermi_level_per_eV_per_atom": 0.35, "mean_states_per_eV_per_atom_in_ranges_from_the_fermi_level": {"−1.5 to 0 eV": 0.37, "−0.3 to 0 eV": 0.34, "0 to 0.3 eV": 0.4, "0 to 1.5 eV": 0.59}, "shares_at_the_fermi_level_percent": {"Ba 5d": 46, "Pd 4d": 7, "Ag 4d": 3, "the rest": 44}, "states_at_the_fermi_level_per_eV_per_atom_of_its_element": {"Ba 5d": 0.42, "Pd 4d": 0.1, "Ag 4d": 0.028}}, "ground_state": {"method": "r²SCAN", "program": "our DFT code", "energy_above_hull_meV_per_atom": 30, "magnetic_order": "none"}, "notes_on_the_results": {"notes": ["Within 1.5 eV of the Fermi level the density of states, per eV and atom and averaged over about 0.1 eV, is highest (0.88) at the upper end of that range. Within 1.5 eV of the Fermi level it is lowest (0.22) at −1.05 eV.", "The rest of the states lies in shells that aren't named, such as most elements' outer s, or in no orbital, as between the atoms. At the Fermi level it is so large that the named shells are a poor description. Most metals' empty p shells aren't projected on, so their neighbours' counts and shares take in part of that weight."]}, "run_times": {"this_property": ["Our DFT code, r²SCAN single point with density of states, 2 runs (16 atoms, 192 k-points, 900-point k-mesh for the density of states): 2.3 to 3.2 min each on 16 vCPUs (Intel Xeon).", "Of these, the runs added for the analysis of the shells (methods run: r²SCAN) used 52 vCPU-minutes.", "Of these, the runs added for the analysis of the Fermi level (methods run: r²SCAN) used 37 vCPU-minutes.", "A calculation may also rest on runs that weren't added for it."]}}